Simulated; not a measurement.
{"formula": "AuSb", "space_group": "Cmcm", "property": "relaxed structure and formation energy", "method": {"name": "r²SCAN+rVV10", "program": "our DFT code"}, "notes": ["A learned potential took the relaxation's first steps, and DFT finished it. No distortion of lower symmetry was looked for, except any that an order of spins or orbitals brings, so the crystal may be unstable against one.", "The values with spin–orbit coupling rest on a further run, with no atom moved. All the others leave it out. In our tests on six compounds, our DFT code and VASP differed by 0.01 eV per atom on average in the coupling's effect on the formation energy.", "The hull is built from a list of measured and predicted phases of these elements, in the same method. Most of those were relaxed by a learned potential and then loosely by DFT, which in a few left the potential's cell as it was.", "In our tests the cohesive energies of 22 transition metals missed by 0.4 eV per atom on average, and a compound carries its elements' errors in proportion.", "The states at the Fermi level are averaged over about 0.1 eV.", "The formation energy is relative to fcc Au and rhombohedral Sb."], "caution": "Some of these results are doubtful; see the notes after them.", "values": {"formation_energy_eV_per_atom": 0.017, "energy_above_hull_meV_per_atom": 58, "cohesive_energy_eV_per_atom": 3.29, "band_gap_eV": 0.0, "states_at_fermi_level_per_eV_per_atom": 0.41, "unenhanced_sommerfeld_coefficient_mJ_per_K2_per_mol_of_atoms": 0.97, "density_g_per_cm3": 11.15, "volume_Å3_per_atom": 23.73, "magnetic_order": "none", "formation_energy_with_spin_orbit_eV_per_atom": 0.004, "band_gap_with_spin_orbit_eV": 0.0, "states_at_fermi_level_with_spin_orbit_per_eV_per_atom": 0.4, "dimensions_of_bonding": 3, "is_polar": false, "nearest_neighbours_Å": {"Au–Sb": 2.73}, "neighbours": {"Au": "5 Sb (2 at 2.73, 2 at 2.83 and 1 at 3.13 Å) and 2 Au at 2.79 Å", "Sb": "5 Au (2 at 2.73, 2 at 2.83 and 1 at 3.13 Å)"}, "shortest_distances_of_other_pairs_Å": {"Sb–Sb": 3.66}, "lowest_mixture_of_other_formulas": [{"formula": "AuSb2", "space_group": "Pa-3", "share_of_atoms": 0.75, "formation_energy_eV_per_atom": -0.055, "structure_is_from": "the Materials Project"}, {"formula": "Au", "share_of_atoms": 0.25}], "energy_above_that_mixture_meV_per_atom": 58}, "structure": {"cell": {"a": 5.491, "b": 7.608, "c": 4.545}, "sites": [["Au", "4c", 0, 0.1062, 0.25], ["Sb", "4c", 0, 0.6948, 0.25]], "relaxed_in": "r²SCAN+rVV10", "before_relaxation": {"source": "a calculated one from the Alexandria database", "space_group": "Cmcm", "cell": {"a": 5.195, "b": 8.277, "c": 4.85}, "sites": [["Au", "4c", 0, 0.0936, 0.25], ["Sb", "4c", 0, 0.7349, 0.25]]}}, "notes_on_the_results": {"notes": ["Another structure of this formula, one from Alexandria in space group Fm-3m, lies 26 meV per atom below the crystal. That structure has a formation energy of −0.009 eV per atom and 22.8 Å³ per atom, and is listed with 2 atoms in its primitive cell. On its own mesh of k-points, that structure's gap is zero in r²SCAN+rVV10.", "No lower state came from starting with parallel spins."], "on_the_method": {"known_error": "On compounds with a large volume per atom in our tests, it missed measured formation enthalpies by 0.06 eV per atom and volumes by 1.7% on average. Its competing phases and elements may have used any of our builds. Put on one zero, their energies agreed within 0.13 meV per atom in nine of ten, but about one magnetic run in fifty ended in another state."}}, "run_times": {"relaxation_and_ground_state": ["The learned potential PET-MAD, first guess at the structure, which DFT may not use (4 atoms): 10 s on 4 vCPUs (Intel Xeon).", "Our DFT code, r²SCAN+rVV10 single point, 4 runs (4 atoms): from 7 s (360 k-points, light settings) to 12 s (360 k-points, spin-polarised, light settings) on 4 vCPUs (Intel Xeon), summing to 42 s.", "Our DFT code, r²SCAN+rVV10 relaxation (4 atoms, 392 k-points, 10 steps): 26 s on 4 vCPUs (Intel Xeon).", "Our DFT code, r²SCAN+rVV10 relaxation (4 atoms, 2,352 k-points, 7 steps): 21 s on 16 vCPUs (Intel Xeon).", "Our DFT code, r²SCAN+rVV10 single point with band energies (4 atoms, 504 k-points, bands at 357 k-points): 6 s on 16 vCPUs (Intel Xeon).", "Our DFT code, r²SCAN+rVV10 single point with density of states (4 atoms, 1,872 k-points): 14 s on 16 vCPUs (Intel Xeon).", "Our DFT code, r²SCAN+rVV10+SOC single point with density of states (4 atoms, 1,872 k-points): 41 s on 16 vCPUs (Intel Xeon).", "Together these used 27 vCPU-minutes."]}}